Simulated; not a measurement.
{"formula": "Mg3Rh3CuGa2", "space_group": "P-62m", "property": "Bader charges", "method": {"name": "r²SCAN, with Bader's analysis of the density", "program": "our DFT code", "known_error": "In our tests on over 100 crystals, our DFT code's and VASP's mean charges of an element differed by 0.01 e in the median, and by about 0.3 e at most, in perchlorates, where our DFT code's match a calculation with all the electrons."}, "notes": ["A Bader charge is not an oxidation state: in a salt it's usually smaller, and in an alloy it also counts how the atoms share the space.", "Our own script averages the atoms' charges, and gives any maximum of the density on a bond between two like atoms of a non-metal or metalloid to those atoms.", "Electrons between the atoms, as in an electride, count as an atom's unless the density has a maximum there."], "structure": {"cell": {"a": 7.202, "c": 2.909}, "sites": [["Mg", "3f", 0.28, 0, 0], ["Rh", "3g", 0.617, 0, 0.5], ["Cu", "1b", 0, 0, 0.5], ["Ga", "2c", "1/3", "2/3", 0]], "relaxed_in": "r²SCAN", "starting_structure": "a calculated one from the Alexandria database"}, "values": {"mean_charges_e": {"Mg": 1.59, "Rh": -1.21, "Cu": -1.12, "Ga": 0.0}, "mean_basin_volumes_Å3": {"Mg": 5.3, "Rh": 22.1, "Cu": 18.7, "Ga": 14.9}}, "ground_state": {"method": "r²SCAN", "program": "our DFT code", "energy_above_hull_meV_per_atom": 109, "magnetic_order": "none"}, "run_times": {"this_property": ["Our DFT code, r²SCAN single point with Bader charges (9 atoms, 833 k-points): 76 s on 4 vCPUs (Intel Xeon)."]}}